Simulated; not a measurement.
{"series": "AlN with 8 Ca on cation sites and 8 Hf on cation sites, in a cell of 48 formula units, as a film", "what_changes": "the strain", "about": "These values are gathered from the members' own records, and the series may have further members that aren't given here. A pair of members is compared in the methods that have both. The methods disagree on it if two put it in opposite orders, each by more than any stated margin, and it's otherwise too close to tell if one is within that margin. Signs are counted likewise. A percentage is null where the mean size is within the margin. Agreement between methods doesn't show that they're right.", "quantities": [{"quantity": "the wurtzite phase's gap, in eV", "methods_and_checks": ["DFT, from structures that the learned potential PET-MAD proposed. Each semilocal functional has its own relaxations, and any other method is a single point on those of r²SCAN+rVV10. A film is a bulk cell, strained from its own composition's stress-free wurtzite phase. The gap counts a defect's level. The nearest checks against measurements follow. The HSE06 gap, against AlScN, AlBN, AlYN and ZnMgO films: 12% off on 13 values (mark 10%); the changes are 39% off; 7 of 8 go the right way. This missed our marks."], "agreement": {"margin": 0.03, "all methods": {"on_each_pair's_order": {"agree": 13, "disagree": 0, "too_close_to_tell": 8}}, "r²SCAN against r²SCAN+rVV10": {"on_each_pair's_order": {"agree": 13, "disagree": 0, "too_close_to_tell": 8}, "mean_difference": 0.0314, "mean_absolute_difference_as_percent_of_the_mean_size": 1.5}, "PBEsol against r²SCAN+rVV10": {"on_each_pair's_order": {"agree": 14, "disagree": 0, "too_close_to_tell": 7}, "mean_difference": -0.367, "mean_absolute_difference_as_percent_of_the_mean_size": 17.2}, "LDA against r²SCAN+rVV10": {"on_each_pair's_order": {"agree": 14, "disagree": 0, "too_close_to_tell": 7}, "mean_difference": -0.426, "mean_absolute_difference_as_percent_of_the_mean_size": 20.0}, "HSE06 against r²SCAN+rVV10": {"on_each_pair's_order": {"agree": 14, "disagree": 0, "too_close_to_tell": 7}, "mean_difference": 0.784, "mean_absolute_difference_as_percent_of_the_mean_size": 36.8}}}, {"quantity": "the barrier to uniform reversal by the layered hexagonal structure, in meV per formula unit"}, {"quantity": "the barrier on the lowest free path found, in meV per formula unit"}, {"quantity": "the polarisation that reverses by the layered hexagonal structure, in μC/cm²", "methods_and_checks": ["DFT, from structures that the learned potential PET-MAD proposed. Each semilocal functional has its own relaxations, and any other method is a single point on those of r²SCAN+rVV10. A film is a bulk cell, strained from its own composition's stress-free wurtzite phase. The nearest checks against measurements follow, for r²SCAN+rVV10. The polarisation, against the remanent one of AlScN, AlBN, AlYN, AlGdN, GaScN and ZnMgO films: 7% off on 15 values (mark 10%); the changes are 37% off; 6 of 6 go the right way. This met our marks."], "agreement": {"margin": 0.3, "all methods": {"on_each_pair's_order": {"agree": 21, "disagree": 0}}, "r²SCAN against r²SCAN+rVV10": {"on_each_pair's_order": {"agree": 21, "disagree": 0}, "mean_difference": 0.157, "mean_absolute_difference_as_percent_of_the_mean_size": 0.3}, "PBEsol against r²SCAN+rVV10": {"on_each_pair's_order": {"agree": 21, "disagree": 0}, "mean_difference": -1.19, "mean_absolute_difference_as_percent_of_the_mean_size": 1.1}, "LDA against r²SCAN+rVV10": {"on_each_pair's_order": {"agree": 21, "disagree": 0}, "mean_difference": -0.171, "mean_absolute_difference_as_percent_of_the_mean_size": 0.9}}}]}